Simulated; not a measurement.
{"formula": "Sr3AuAl3Si2", "space_group": "P-62m", "property": "Mössbauer parameters", "of": {"nucleus": "197Au"}, "method": {"name": "r²SCAN", "program": "dft", "known_error": "Those of linear gold(I) were 11 to 38% too small, and those of square-planar gold(III) up to 1.9 mm/s off, most of all where the measured one is near zero."}, "notes": ["Spin–orbit coupling is left out, which can move the gradients at and beside Au. In our tests it moved some heavy elements' by next to nothing, and Bi's in Bi₂Se₃ by over half.", "The line was fitted to shifts from −1.47 to +2.45 mm/s, so one outside that range may be further off."], "values": {"sites": {"Au": {"isomer_shift_mm_per_s": null, "quadrupole_splitting_mm_per_s": 0.15, "Vzz_1e21_V_per_m2": 1.44, "asymmetry": 0, "Vzz_axis": "along c"}}}, "structure": {"cell": {"a": 7.218, "c": 4.578}, "sites": [["Sr", "3f", 0.4268, 0, 0], ["Au", "1a", 0, 0, 0], ["Al", "3g", 0.7645, 0, 0.5], ["Si", "2d", "1/3", "2/3", 0.5]], "relaxed_in": "r²SCAN", "starting_structure": "a calculated one from the Alexandria database"}, "ground_state": {"method": "r²SCAN", "program": "dft", "energy_above_hull_meV_per_atom": 89, "magnetic_order": "none"}, "notes_on_the_results": {"notes": ["The parameters are for atoms at rest. Velocities are for the γ ray of 77.3 keV. The splitting has the sign of eQVzz, for the ground level's tabulated quadrupole moment Q of +547 mb (Stone, IAEA, INDC(NDS)-0833, 2021).", "At Au the isomer shift comes out as +3.86 mm/s.", "At Au, a coarser mesh of k-points changes the quadrupole splitting by 0.01 mm/s.", "By Löwdin's projections in the DFT code, Au's d orbitals hold 9.52 electrons, and dxy + dx²−y² − (dxz + dyz)/2 − dz² is +0.08, with z along the axis of Vzz. These counts move charge from anions to cations, so they compare only between sites with like neighbours, and to about 0.03 electron. A positive imbalance makes Vzz more positive, but uneven p orbitals, which aren't counted, often outweigh it.", "The isomer shift is against a source in Pt, from the density at the nucleus by a straight line that is fitted to the measured shifts of 12 sites. It misses those by nearly a fifth of their range, so the shift isn't given as a value."]}, "run_times": {"this_property": ["r²SCAN single point with electric field gradients (9 atoms, 2,592 k-points): 1.8 min on 4 vCPUs (Intel Xeon).", "r²SCAN single point with electric field gradients on a coarser k-mesh as a check (9 atoms, 1,134 k-points): 69 s on 4 vCPUs (Intel Xeon).", "r²SCAN single point (9 atoms, 539 k-points): 20 s on 4 vCPUs (AMD EPYC).", "Together these used 13 vCPU-minutes."]}}